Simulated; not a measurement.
{"material": "amorphous SiO₂/largely crystalline HfO₂ with an oxide layer of 75% Zr and 25% Mg", "family": "dipole layers between amorphous silica and largely crystalline hafnia", "design": {"dopant": "Mg", "codopant": "Zr", "share": 75}, "added_cations_1e14_per_cm2": {"Mg": 1.81, "Zr": 5.44}, "method": "Learned potentials made this structure. NEP89 quenched the two films, and PET-MAD relaxed them, and then, with every mass set to 25 u, melted the middle of the stack at 5000 K, held it at 3200 K for 4.5 ps, cooled it to 1400 K in 9 ps and then to 100 K, and relaxed it. r²SCAN at 500 eV (PAW, Γ point, dipole correction) then relaxed it for up to 12 steps, towards 0.12 eV/Å. Atoms tagged 0 stayed where the potentials put them, and those tagged 2 moved as one body. The undoped stacks' and crystalline oxides' values were calculated beforehand in the DFT code, with the same PAW files. A threshold shift is the vacuum step of a blank, which is the same stack with a layer of HfO₂, less this stack's.", "check_against_measurements": "This method missed its check: for six elements, differences between mean shifts were 0.32 V off, where 0.25 was allowed and predicting no change gives 0.44. That supports a large change's direction, and not its size. The other quantities are unchecked. No measured shift was compared for Zr.", "limits": "There is no silicon channel, gate metal or fixed charge, and the layer was put at the interface by hand. The potentials have no explicit long-range electrostatics. PET-MAD's energies favour large dipoles more than r²SCAN's do, so it probably exaggerates differences between layers. The slab's free faces can set its gap. The melt's height is fixed by an assumed volume for each oxide, which the added thickness mostly repeats.", "note": "This is one small glass. Its step scatters from glass to glass by 0.6 to 1.2 V, depending on the layer, so only the mean of many is a prediction. A state's shares are as the DFT code divides it among the atoms, and another division would give other shares.", "zero_of_the_shifts": "The blank only adds HfO₂ to HfO₂, which should shift nothing, yet its vacuum step lies 0.26 ± 0.05 V from that of the stack with no layer, for an unknown cause. So the zero of these shifts is unsure by about that much, and those from the blank were mostly more negative than the measured ones. This layer's mean shift is negative from the blank and positive from the stack with no layer, so the calculation doesn't show which way it moves a threshold.", "threshold_shift_of_all_cells_V": {"mean": -0.092, "standard_error": 0.061, "cells": 128, "mean_from_the_stack_with_no_layer": 0.173}, "r2SCAN": {"vacuum_step_hafnia_less_silica_eV": -1.099, "slab_gap_eV": 4.404, "highest_filled_state_shares": {"Si": 0.0, "O": 0.95, "Hf": 0.04, "Zr": 0.01, "Mg": 0.0}, "lowest_empty_state_shares": {"Si": 0.0, "O": 0.35, "Hf": 0.24, "Zr": 0.41, "Mg": 0.0}, "threshold_shift_V": -0.294, "largest_force_left_eV_per_angstrom": 0.075, "dopants": {"Mg": {"effective_coordination_number": 3.76, "oxygen_bond_angstrom": 1.978, "share_of_its_oxygens_on_Si": 0.5, "share_of_its_oxygens_on_Hf": 0.25}, "Zr": {"effective_coordination_number": 5.42, "oxygen_bond_angstrom": 2.091, "share_of_its_oxygens_on_Si": 0.24, "share_of_its_oxygens_on_Hf": 0.6}}, "Si_O_Si_bridges": 44, "oxygens_on_one_Si": 8, "O_O_bonds": 0}, "structure_from_the_learned_potentials": {"cell_angstrom": [10.5, 10.5, 29.0], "elements": "Si O O O O O O O O O Si Si O Si O O O O O Si O O Si Si Si O O Si O O O O O Si Si Si Si O O O Si O Si O O Si O Si O O O O O O O Si Si O O Si O Si Si O O Si O O O O O Si Hf Hf O Hf Hf O O O Hf O Hf O O O O O O O O O O O Hf Hf O O O O O O O O O O O Hf O O O Hf O Hf Hf O Hf O O Hf O Hf Hf O O Hf O O Hf O O Hf Hf O Hf O O O Hf O Hf O O Hf Zr O O O Zr O O O O Zr Zr O O O Zr O O Mg Zr Mg O O", "tags": "0100100000001111101000011001101000111101010101101010101100100110000111101112121222122222222111221122211212211212121112121222111221112121111212211111111111111111111111", "positions_angstrom": [[1.001, 0.464, 6.389], [0.587, 9.277, 10.425], [0.733, 9.462, 5.762], [10.414, 1.648, 6.047], [2.71, 9.089, 11.988], [9.079, 9.995, 8.726], [3.467, 5.588, 7.601], [7.79, 6.24, 5.401], [2.524, 7.428, 5.776], [0.857, 7.606, 7.714], [3.625, 1.691, 6.852], [9.263, 5.832, 5.984], [7.805, 1.071, 12.772], [4.214, 9.622, 12.01], [2.731, 5.242, 14.392], [7.426, 3.8, 12.206], [6.906, 6.422, 11.952], [1.061, 4.887, 7.95], [0.607, 10.445, 12.799], [0.24, 6.236, 8.344], [2.949, 3.075, 7.339], [9.174, 3.035, 8.08], [0.988, 7.881, 6.111], [7.827, 5.156, 11.422], [3.434, 3.102, 10.927], [4.939, 6.402, 5.453], [7.831, 2.153, 6.023], [0.475, 2.422, 11.072], [0.259, 6.405, 9.935], [4.55, 7.909, 7.533], [4.599, 2.148, 10.232], [6.599, 3.22, 8.08], [0.977, 0.293, 7.995], [2.572, 4.368, 8.213], [8.162, 2.368, 11.894], [0.081, 10.367, 9.307], [0.199, 5.308, 11.118], [7.398, 8.885, 10.578], [10.41, 6.859, 5.391], [5.265, 8.363, 12.181], [3.802, 6.824, 6.568], [7.953, 2.277, 10.277], [9.294, 2.764, 6.457], [7.813, 4.835, 9.827], [5.089, 1.95, 6.185], [6.329, 7.771, 11.129], [2.956, 4.144, 9.769], [7.906, 3.385, 9.058], [4.25, 10.178, 15.952], [3.947, 0.714, 8.086], [4.474, 0.055, 13.316], [9.305, 6.053, 7.608], [0.01, 1.255, 10.109], [6.349, 5.993, 7.563], [1.298, 5.254, 12.244], [3.893, 4.23, 13.876], [7.565, 9.588, 9.057], [6.233, 4.165, 5.626], [0.648, 7.787, 12.884], [6.339, 5.727, 5.956], [6.504, 0.295, 8.831], [4.95, 0.741, 9.386], [1.083, 9.08, 12.02], [2.498, 0.951, 5.941], [7.126, 8.416, 8.038], [6.422, 2.822, 6.494], [9.533, 4.225, 5.731], [9.294, 5.601, 11.9], [5.613, 7.134, 9.835], [3.946, 3.878, 12.261], [4.567, 10.144, 10.507], [5.906, 7.376, 8.268], [1.829, 3.268, 19.487], [8.849, 3.124, 19.277], [9.161, 9.408, 14.685], [8.898, 7.174, 23.18], [5.309, 8.546, 19.529], [1.894, 8.429, 21.596], [3.568, 9.712, 19.919], [1.898, 0.454, 21.791], [3.647, 9.841, 22.08], [5.397, 8.429, 21.598], [9.53, 0.548, 13.807], [0.15, 6.025, 23.604], [3.647, 3.218, 23.551], [8.897, 5.702, 21.794], [0.147, 8.464, 23.553], [5.395, 3.178, 21.594], [7.143, 3.217, 23.55], [7.146, 8.467, 23.555], [3.648, 0.778, 23.604], [2.135, 1.244, 16.49], [3.72, 4.448, 19.933], [7.334, 3.563, 17.223], [3.647, 4.59, 22.079], [0.147, 9.839, 22.082], [8.899, 1.658, 17.709], [5.227, 1.964, 17.449], [0.148, 3.216, 23.549], [7.146, 0.777, 23.609], [1.898, 3.179, 21.594], [5.595, 6.963, 18.272], [5.111, 4.531, 17.659], [3.648, 6.027, 23.607], [6.777, 8.162, 14.545], [8.896, 8.429, 21.598], [5.399, 0.453, 21.79], [0.316, 0.636, 17.334], [0.056, 4.204, 20.023], [5.396, 5.704, 21.791], [10.089, 1.562, 15.437], [7.147, 9.84, 22.084], [3.493, 1.998, 19.243], [1.899, 7.174, 23.178], [5.318, 3.069, 19.251], [10.452, 6.982, 15.978], [6.955, 0.78, 17.647], [8.896, 0.453, 21.795], [7.009, 1.9, 19.455], [5.398, 1.925, 23.178], [9.482, 4.502, 17.742], [8.897, 1.925, 23.179], [5.396, 7.175, 23.18], [7.145, 6.028, 23.604], [6.677, 1.21, 15.581], [3.539, 0.442, 17.869], [0.204, 9.656, 20.032], [0.148, 0.777, 23.605], [1.898, 1.926, 23.178], [8.503, 7.103, 18.123], [7.247, 9.282, 19.893], [1.911, 8.422, 19.46], [7.146, 4.59, 22.079], [0.543, 1.902, 18.869], [0.148, 4.59, 22.079], [2.221, 7.136, 17.758], [7.224, 4.484, 19.747], [3.63, 7.216, 19.871], [9.127, 8.578, 19.416], [1.9, 5.704, 21.788], [0.37, 6.085, 17.736], [3.643, 8.468, 23.55], [8.896, 3.179, 21.596], [3.675, 5.874, 18.417], [5.916, 3.209, 15.74], [2.07, 2.282, 11.395], [1.915, 4.66, 18.01], [9.571, 9.462, 17.59], [7.128, 5.594, 17.841], [4.006, 2.8, 14.695], [7.623, 3.446, 14.723], [0.144, 3.85, 10.385], [7.105, 9.472, 16.686], [0.922, 6.045, 14.076], [8.496, 8.098, 16.07], [9.827, 2.402, 12.293], [5.364, 10.136, 18.347], [7.551, 6.125, 15.943], [9.136, 3.403, 15.916], [0.215, 7.165, 19.415], [5.304, 4.869, 14.41], [3.233, 0.994, 14.837], [5.922, 9.909, 14.933], [6.596, 6.276, 14.211], [1.831, 9.84, 18.014], [10.334, 4.579, 14.848]]}, "structure_after_r2SCAN": {"cell_angstrom": [10.5, 10.5, 29.0], "elements": "Si O O O O O O O O O Si Si O Si O O O O O Si O O Si Si Si O O Si O O O O O Si Si Si Si O O O Si O Si O O Si O Si O O O O O O O Si Si O O Si O Si Si O O Si O O O O O Si Hf Hf O Hf Hf O O O Hf O Hf O O O O O O O O O O O Hf Hf O O O O O O O O O O O Hf O O O Hf O Hf Hf O Hf O O Hf O Hf Hf O O Hf O O Hf O O Hf Hf O Hf O O O Hf O Hf O O Hf Zr O O O Zr O O O O Zr Zr O O O Zr O O Mg Zr Mg O O", "tags": "0100100000001111101000011001101000111101010101101010101100100110000111101112121222122222222111221122211212211212121112121222111221112121111212211111111111111111111111", "positions_angstrom": [[1.001, 0.464, 6.389], [0.651, 9.282, 10.346], [0.733, 9.462, 5.762], [10.414, 1.648, 6.047], [2.783, 9.102, 11.967], [9.079, 9.995, 8.726], [3.467, 5.588, 7.601], [7.79, 6.24, 5.401], [2.524, 7.428, 5.776], [0.857, 7.606, 7.714], [3.625, 1.691, 6.852], [9.263, 5.832, 5.984], [7.816, 1.064, 12.734], [4.28, 9.637, 11.943], [3.077, 5.472, 14.221], [7.338, 3.778, 12.098], [7.007, 6.467, 11.896], [1.061, 4.887, 7.95], [0.743, 10.574, 12.616], [0.24, 6.236, 8.344], [2.949, 3.075, 7.339], [9.174, 3.035, 8.08], [0.988, 7.881, 6.111], [7.858, 5.14, 11.399], [3.485, 3.122, 10.897], [4.939, 6.402, 5.453], [7.831, 2.153, 6.023], [0.52, 2.444, 11.038], [0.193, 6.42, 9.928], [4.55, 7.909, 7.533], [4.612, 2.116, 10.223], [6.599, 3.22, 8.08], [0.977, 0.293, 7.995], [2.572, 4.368, 8.213], [8.131, 2.37, 11.85], [0.083, 10.38, 9.288], [0.234, 5.316, 11.109], [7.416, 8.902, 10.57], [10.41, 6.859, 5.391], [5.287, 8.348, 12.154], [3.802, 6.824, 6.568], [7.956, 2.246, 10.237], [9.294, 2.764, 6.457], [7.858, 4.842, 9.8], [5.089, 1.95, 6.185], [6.357, 7.78, 11.101], [2.986, 4.146, 9.745], [7.906, 3.385, 9.058], [4.621, 10.539, 15.713], [3.947, 0.714, 8.086], [4.621, 0.192, 13.118], [9.305, 6.053, 7.608], [0.048, 1.274, 10.084], [6.349, 5.993, 7.563], [1.416, 5.346, 12.142], [4.184, 4.407, 13.717], [7.565, 9.588, 9.057], [6.233, 4.165, 5.626], [0.692, 7.864, 12.772], [6.339, 5.727, 5.956], [6.504, 0.295, 8.831], [4.962, 0.729, 9.365], [1.159, 9.143, 11.928], [2.498, 0.951, 5.941], [7.126, 8.416, 8.038], [6.422, 2.822, 6.494], [9.533, 4.225, 5.731], [9.331, 5.488, 11.929], [5.627, 7.124, 9.829], [4.094, 3.967, 12.133], [4.595, 10.07, 10.412], [5.906, 7.376, 8.268], [2.259, 3.602, 19.107], [9.289, 3.411, 18.975], [9.403, 9.465, 14.314], [9.339, 7.595, 22.777], [5.733, 8.847, 19.147], [2.335, 8.849, 21.192], [3.974, 10.059, 19.539], [2.338, 0.875, 21.387], [4.088, 10.261, 21.676], [5.837, 8.849, 21.194], [9.712, 0.693, 13.66], [0.591, 6.445, 23.2], [4.088, 3.638, 23.148], [9.338, 6.123, 21.391], [0.588, 8.885, 23.149], [5.836, 3.599, 21.191], [7.584, 3.637, 23.147], [7.587, 8.888, 23.152], [4.089, 1.198, 23.201], [2.474, 1.641, 16.32], [4.155, 4.832, 19.542], [7.714, 3.799, 16.965], [4.088, 5.01, 21.676], [0.588, 10.26, 21.679], [9.306, 1.927, 17.452], [5.644, 2.243, 17.198], [0.588, 3.637, 23.145], [7.587, 1.198, 23.206], [2.338, 3.6, 21.191], [6.011, 7.256, 17.907], [5.525, 4.823, 17.273], [4.088, 6.448, 23.203], [6.979, 8.437, 14.305], [9.337, 8.85, 21.194], [5.84, 0.874, 21.387], [0.714, 0.902, 17.152], [0.534, 4.701, 19.599], [5.837, 6.124, 21.388], [10.45, 1.639, 15.229], [7.587, 10.26, 21.681], [3.91, 2.352, 18.97], [2.339, 7.595, 22.774], [5.762, 3.407, 18.928], [10.78, 7.135, 15.762], [7.375, 1.007, 17.42], [9.337, 0.873, 21.392], [7.437, 2.234, 19.182], [5.838, 2.345, 22.775], [9.814, 4.76, 17.433], [9.338, 2.346, 22.776], [5.837, 7.595, 22.777], [7.586, 6.448, 23.201], [7.127, 1.456, 15.388], [3.951, 0.785, 17.606], [0.61, 10.07, 19.591], [0.588, 1.198, 23.202], [2.339, 2.347, 22.774], [8.881, 7.36, 17.858], [7.68, 9.699, 19.463], [2.329, 8.727, 19.078], [7.586, 5.011, 21.676], [0.857, 2.282, 18.663], [0.589, 5.011, 21.675], [2.577, 7.407, 17.426], [7.624, 4.829, 19.424], [4.056, 7.564, 19.469], [9.546, 8.907, 19.04], [2.34, 6.125, 21.384], [0.746, 6.292, 17.541], [4.084, 8.888, 23.146], [9.337, 3.599, 21.192], [4.098, 6.2, 18.014], [6.302, 3.453, 15.498], [2.112, 2.338, 11.414], [2.353, 4.935, 17.604], [9.956, 9.721, 17.203], [7.535, 5.85, 17.524], [4.358, 2.995, 14.541], [8.04, 3.627, 14.468], [0.209, 3.867, 10.354], [7.469, 9.71, 16.408], [1.218, 6.21, 13.977], [8.802, 8.31, 15.787], [9.815, 2.443, 12.22], [5.749, 10.432, 18.02], [7.887, 6.378, 15.619], [9.511, 3.525, 15.696], [0.625, 7.523, 19.12], [5.625, 5.049, 14.157], [3.496, 1.245, 14.627], [6.27, 10.232, 14.648], [6.766, 6.575, 14.017], [2.27, 10.1, 17.625], [10.784, 4.648, 14.715]]}, "run_times": ["melt and quench of 2 cells with the learned potential PET-MAD, 64 runs (166 atoms): 2,265 to 5,915 s each on 4 vCPUs (AMD EPYC, Intel Xeon).", "r²SCAN relaxation, 128 runs (166 atoms): 116 to 1,186 s each on 16 vCPUs (AMD EPYC, Intel Xeon).", "HSE06 single point, 4 runs (166 atoms): 663 to 795 s each on 16 vCPUs (AMD EPYC, Intel Xeon)."]}